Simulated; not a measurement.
{"formula": "La5RuAg2", "space_group": "Pbam", "property": "relaxed structure and formation energy", "method": {"name": "r²SCAN", "program": "dft", "known_error": "On alloys and other crystals with few anions or none in our tests, it missed measured formation enthalpies by 0.05 eV per atom and volumes by 1.5% on average. Its competing phases and elements may have used any of our builds. Put on one zero, their energies agreed within 0.13 meV per atom in nine of ten, but about one magnetic run in fifty ended in another state."}, "notes": ["A learned potential took the relaxation's first steps, and DFT finished it. No distortion of lower symmetry was looked for, except any that an order of spins or orbitals brings, so the crystal may be unstable against one.", "The hull is built from a list of measured and predicted phases of these elements, in the same method. Most of those were relaxed by a learned potential and then loosely by DFT, which in a few left the potential's cell as it was.", "In our tests the cohesive energies of 22 transition metals missed by 0.4 eV per atom on average, and a compound carries its elements' errors in proportion.", "The states at the Fermi level are averaged over about 0.1 eV.", "A label such as La1 counts that element's sites, in the structure's order.", "The formation energy is relative to double hcp La, hcp Ru and fcc Ag."], "structure": {"cell": {"a": 8.089, "b": 12.004, "c": 4.922}, "sites": [["La", "2a", 0, 0, 0], ["La", "4g", 0.1429, 0.3033, 0], ["La", "4h", 0.1857, 0.5769, 0.5], ["Ru", "2c", 0, 0.5, 0], ["Ag", "4h", 0.0785, 0.8372, 0.5]], "relaxed_in": "r²SCAN", "before_relaxation": {"source": "a calculated one from the Alexandria database", "space_group": "Pbam", "cell": {"a": 8.126, "b": 12.102, "c": 4.878}, "sites": [["La", "2a", 0, 0, 0], ["La", "4g", 0.1414, 0.3003, 0], ["La", "4h", 0.187, 0.5736, 0.5], ["Ru", "2c", 0, 0.5, 0], ["Ag", "4h", 0.0809, 0.8343, 0.5]]}}, "values": {"formation_energy_eV_per_atom": -0.266, "energy_above_hull_meV_per_atom": 9, "cohesive_energy_eV_per_atom": 4.23, "band_gap_eV": 0.0, "states_at_fermi_level_per_eV_per_atom": 0.92, "unenhanced_sommerfeld_coefficient_mJ_per_K2_per_mol_of_atoms": 2.17, "density_g_per_cm3": 7.03, "volume_Å3_per_atom": 29.87, "magnetic_order": "none", "dimensions_of_bonding": 3, "is_polar": false, "nearest_neighbours_Å": {"La–Ru": 2.63, "La–Ag": 3.21}, "neighbours": {"La1": "4 Ag at 3.21 Å and 8 La (4 at 3.66, 2 at 3.73 and 2 at 3.82 Å)", "La2": "1 Ru at 2.63 Å, 4 Ag (2 at 3.36 and 2 at 3.48 Å) and 6 La at 3.73 to 3.92 Å", "La3": "2 Ru at 3.03 Å, 3 Ag (1 at 3.24, 1 at 3.34 and 1 at 3.45 Å) and 7 La at 3.53 to 3.92 Å", "Ru": "6 La (2 at 2.63 and 4 at 3.03 Å, the nearest two 180° apart) [octahedron, uneven bonds, angles 71 to 109°]", "Ag": "9 La at 3.21 to 3.48 Å"}, "lowest_mixture_of_other_formulas": [{"formula": "LaAg", "space_group": "Pnma", "share_of_atoms": 0.375, "formation_energy_eV_per_atom": -0.268, "structure_is_by_analogy": true}, {"formula": "La4Ru", "space_group": "I4_1/amd", "share_of_atoms": 0.312, "formation_energy_eV_per_atom": -0.244, "structure_is_from": "Alexandria"}, {"formula": "La3RuAg", "space_group": "Pnma", "share_of_atoms": 0.312, "formation_energy_eV_per_atom": -0.314, "structure_is_from": "Alexandria"}], "energy_above_that_mixture_meV_per_atom": 9}, "notes_on_the_results": {"notes": ["Another structure of this formula, one from Alexandria in space group Pbam too, lies 5 meV per atom above the crystal, which counts as a tie, and has nearly the same volume.", "No lower state came from starting with parallel or opposed spins."]}, "run_times": {"relaxation_and_ground_state": ["The learned potential PET-MAD, first guess at the structure, which DFT may not use (16 atoms): 11 s on 4 vCPUs (AMD EPYC).", "r²SCAN single point, 2 runs (16 atoms): 13 s (60 k-points, light settings) and 72 s (24 k-points, spin-polarised) on 4 vCPUs (AMD EPYC).", "r²SCAN single point, 10 runs (16 atoms): from 16 s to 40 s (both of those: 60 k-points, spin-polarised, light settings) on 16 vCPUs (AMD EPYC), summing to 3.8 min.", "r²SCAN relaxation, 3 runs (16 atoms, 96 k-points): from 18 s (2 steps) to 78 s (spin-polarised, 8 steps) on 16 vCPUs (AMD EPYC), summing to 2.8 min.", "r²SCAN single point with band energies (16 atoms, 108 k-points, bands at 108 k-points): 42 s on 16 vCPUs (AMD EPYC).", "Together these used 2.1 vCPU-hours."]}}